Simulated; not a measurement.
{"material": "amorphous Dy₀.₆Al₀.₄O₁.₅ on monolayer WS₂", "family": "amorphous insulators on monolayer channels", "design": {"channel": "WS2", "host": "Dy", "guest": "Al", "share": 0.4, "nitrogen": 0}, "what": "one cell of amorphous Dy₀.₆Al₀.₄O₁.₅", "formula": "Al17Dy25O63", "method": "Quenched from the melt with the learned potential PET-MAD, which also gave the vibrations, and relaxed with its cell in r²SCAN (our DFT code). The gap with vibrations is from one snapshot, so its difference from the gap at rest is noisy. A gap is at Γ. It passes over one filled level for every 20 anions, and up to as many empty ones that are spread over fewer than ten atoms. The optical permittivity is from r²SCAN in VASP.", "check_against_measurements": {"summary": "This method failed its check, against 20 barriers for holes by photoemission on MoS₂ and WS₂ of one or more layers. A change of insulator was 1.31 eV off (root mean square), where 0.5 was allowed and predicting no change gives 1.28. The values were 1.0 eV off, and the worst, one each of TiO₂ and ZnO, 2.5 eV. Three changes of channel on silica were 0.95 eV off, against 0.57. Six conduction edges by internal photoemission were from 0.4 eV too low to 1.4 eV too high. These figures are from before hydrogen was tethered to the anions in the melt. The channel's gap, which the barrier for electrons subtracts, is unchecked, as are the density, the permittivity and the bonds.", "properties": {}}, "known_limit": "Where our DFT code holds a lanthanide's 4f shell in the core, it uses pslibrary's PAW files with an added f projector. That projector was set by agreement with VASP, so a repeat in VASP isn't wholly independent.", "caveats": ["The learned potential treated Dy as Y. DFT has Dy with its 4f shell in the core, so the edges leave out any 4f levels.", "By our own rule, a cell is partly crystallised if its cations' strongest Bragg peak is over half a perfect crystal's. Glassy ones have 0.15 to 0.4 of it, and some lie between.", "The hybrid's gaps of these glasses can miss those of real films by about 2 eV either way. Silica's is 9.9 eV against a measured 8.9 (Afanas'ev and Stesmans, 2000)."], "quench_ps": 13.8, "partly_crystallised": false, "density_g_cm3": 6.165, "optical_permittivity_zz": 3.215, "gap_ev": {"r2scan": 4.39, "hse06": 5.377, "dielectric_dependent_pbe0": 6.681, "dielectric_dependent_pbe0_with_vibrations": 6.367}, "cations": {"Al": {"anions_around": 4.0, "median_bond_angstrom": 1.76}, "Dy": {"anions_around": 6.48, "median_bond_angstrom": 2.307}}, "largest_force_left_ev_angstrom": 0.024, "structure_from_learned_potential": {"lattice_angstrom": [[11.463, 0.0, 0.0], [0.0, 11.463, 0.0], [0.0, 0.0, 11.463]], "sites_fractional": [["Al", 0.2146, 0.1151, 0.3065], ["O", 0.3128, 0.8861, 0.8387], ["O", 0.2917, 0.6592, 0.792], ["Al", 0.6583, 0.0943, 0.6509], ["Dy", 0.1036, 0.0507, 0.5655], ["O", 0.176, 0.9959, 0.3905], ["O", 0.3182, 0.3465, 0.0439], ["Dy", 0.2225, 0.3644, 0.2129], ["O", 0.9375, 0.042, 0.443], ["O", 0.2639, 0.1595, 0.6111], ["O", 0.6675, 0.2578, 0.3706], ["O", 0.16, 0.7602, 0.3081], ["O", 0.6531, 0.2442, 0.6137], ["O", 0.4472, 0.7944, 0.1702], ["Dy", 0.503, 0.0846, 0.3708], ["Al", 0.5497, 0.8554, 0.2677], ["Dy", 0.8289, 0.9083, 0.5194], ["O", 0.6821, 0.0403, 0.506], ["Al", 0.256, 0.2953, 0.9103], ["Dy", 0.0513, 0.3735, 0.4773], ["O", 0.9947, 0.8749, 0.6262], ["Al", 0.5773, 0.3108, 0.5024], ["Dy", 0.3511, 0.0545, 0.7429], ["Dy", 0.6209, 0.9126, 0.8766], ["O", 0.5461, 0.0366, 0.7352], ["O", 0.915, 0.8146, 0.3633], ["O", 0.9189, 0.2851, 0.3546], ["Dy", 0.6681, 0.6991, 0.6479], ["O", 0.1847, 0.5315, 0.133], ["O", 0.835, 0.4112, 0.5341], ["O", 0.5949, 0.2182, 0.136], ["O", 0.7439, 0.8575, 0.7141], ["Al", 0.4853, 0.5226, 0.3639], ["Al", 0.7739, 0.402, 0.0268], ["O", 0.2344, 0.4011, 0.5527], ["Dy", 0.113, 0.087, 0.975], ["O", 0.0751, 0.0456, 0.7744], ["O", 0.0369, 0.3446, 0.1548], ["O", 0.9027, 0.4851, 0.9988], ["Dy", 0.596, 0.6705, 0.0718], ["Al", 0.4026, 0.7608, 0.8009], ["O", 0.0217, 0.5347, 0.5938], ["Al", 0.0946, 0.7844, 0.0193], ["Dy", 0.1596, 0.8122, 0.7255], ["Dy", 0.3621, 0.7943, 0.51], ["Dy", 0.9436, 0.209, 0.7779], ["O", 0.4081, 0.6501, 0.3913], ["Al", 0.8153, 0.1345, 0.0164], ["O", 0.8103, 0.0888, 0.7001], ["O", 0.1984, 0.6949, 0.5737], ["Dy", 0.3031, 0.6566, 0.2222], ["Dy", 0.0517, 0.9181, 0.2754], ["Al", 0.789, 0.7288, 0.3329], ["Dy", 0.8303, 0.1944, 0.4999], ["O", 0.1976, 0.2482, 0.3863], ["O", 0.3843, 0.4401, 0.2798], ["O", 0.2868, 0.4091, 0.8178], ["O", 0.2784, 0.1449, 0.899], ["O", 0.4821, 0.0104, 0.9898], ["O", 0.4281, 0.5735, 0.0711], ["O", 0.5959, 0.5271, 0.2551], ["O", 0.0915, 0.289, 0.9148], ["O", 0.5886, 0.9997, 0.2222], ["O", 0.732, 0.7611, 0.9531], ["O", 0.773, 0.3767, 0.1816], ["O", 0.0925, 0.5087, 0.3487], ["O", 0.2643, 0.9258, 0.6178], ["O", 0.5743, 0.4612, 0.4772], ["Dy", 0.8828, 0.6618, 0.9111], ["O", 0.7326, 0.7329, 0.4785], ["O", 0.2374, 0.7303, 0.0318], ["Dy", 0.0576, 0.6697, 0.444], ["Dy", 0.5019, 0.4066, 0.1196], ["O", 0.4817, 0.7585, 0.6687], ["O", 0.6496, 0.4879, 0.0103], ["Dy", 0.3489, 0.8894, 0.0344], ["O", 0.0895, 0.5492, 0.869], ["O", 0.0902, 0.1221, 0.2055], ["O", 0.8048, 0.2715, 0.9522], ["O", 0.9319, 0.396, 0.7726], ["O", 0.9282, 0.0707, 0.9399], ["O", 0.8101, 0.6001, 0.7288], ["O", 0.9822, 0.7062, 0.0839], ["Al", 0.2956, 0.2693, 0.5127], ["Dy", 0.274, 0.5503, 0.96], ["O", 0.4945, 0.7707, 0.9222], ["O", 0.3545, 0.1145, 0.2535], ["Dy", 0.1984, 0.5234, 0.6879], ["O", 0.4805, 0.898, 0.3992], ["Al", 0.5779, 0.0716, 0.0877], ["O", 0.0001, 0.2215, 0.5963], ["Al", 0.8876, 0.4882, 0.6577], ["Al", 0.9731, 0.227, 0.2241], ["Dy", 0.9101, 0.9357, 0.7919], ["Al", 0.7197, 0.2398, 0.2239], ["O", 0.8616, 0.5965, 0.308], ["O", 0.4436, 0.245, 0.4758], ["O", 0.0253, 0.803, 0.8774], ["O", 0.8411, 0.1533, 0.1707], ["Al", 0.0114, 0.4241, 0.9015], ["O", 0.6745, 0.7692, 0.2404], ["O", 0.7018, 0.038, 0.0002], ["Dy", 0.997, 0.5356, 0.1768], ["Dy", 0.7495, 0.4569, 0.3615], ["O", 0.1339, 0.9251, 0.0759]]}, "structure_after_r2scan": {"lattice_angstrom": [[11.202, 0.319, -0.032], [0.319, 11.83, -0.059], [-0.032, -0.059, 11.248]], "sites_fractional": [["Al", 0.2178, 0.1102, 0.3031], ["O", 0.2982, 0.8863, 0.8525], ["O", 0.3017, 0.6593, 0.7901], ["Al", 0.6594, 0.1027, 0.6533], ["Dy", 0.1058, 0.0492, 0.5691], ["O", 0.19, 0.9893, 0.3876], ["O", 0.327, 0.3476, 0.0446], ["Dy", 0.2268, 0.367, 0.2161], ["O", 0.9423, 0.0359, 0.4317], ["O", 0.2732, 0.1452, 0.6056], ["O", 0.6701, 0.2606, 0.3682], ["O", 0.1664, 0.7669, 0.3208], ["O", 0.657, 0.2469, 0.6124], ["O", 0.436, 0.7886, 0.1932], ["Dy", 0.5101, 0.079, 0.3737], ["Al", 0.5489, 0.8529, 0.2745], ["Dy", 0.8301, 0.911, 0.5215], ["O", 0.6815, 0.0464, 0.5039], ["Al", 0.2625, 0.2961, 0.9088], ["Dy", 0.0472, 0.3716, 0.4755], ["O", 0.9982, 0.8889, 0.6289], ["Al", 0.576, 0.3111, 0.4985], ["Dy", 0.355, 0.0408, 0.7466], ["Dy", 0.6114, 0.8989, 0.8754], ["O", 0.5511, 0.0449, 0.7387], ["O", 0.917, 0.8102, 0.362], ["O", 0.9155, 0.2862, 0.3502], ["Dy", 0.6719, 0.7132, 0.6544], ["O", 0.1809, 0.5276, 0.1262], ["O", 0.8384, 0.4126, 0.5314], ["O", 0.5916, 0.207, 0.1349], ["O", 0.758, 0.8607, 0.7178], ["Al", 0.4835, 0.5295, 0.3695], ["Al", 0.7718, 0.4032, 0.0149], ["O", 0.2302, 0.3883, 0.5576], ["Dy", 0.1239, 0.0853, 0.9724], ["O", 0.0826, 0.0505, 0.776], ["O", 0.0384, 0.3446, 0.1562], ["O", 0.9004, 0.4846, 0.9929], ["Dy", 0.5943, 0.6651, 0.0784], ["Al", 0.3996, 0.7634, 0.8252], ["O", 0.0212, 0.534, 0.5884], ["Al", 0.0902, 0.7864, 0.0239], ["Dy", 0.1613, 0.8098, 0.7238], ["Dy", 0.3098, 0.8205, 0.4553], ["Dy", 0.9445, 0.2126, 0.7786], ["O", 0.3997, 0.6536, 0.3996], ["Al", 0.8077, 0.1386, 0.009], ["O", 0.8177, 0.0913, 0.6933], ["O", 0.189, 0.6958, 0.5695], ["Dy", 0.3018, 0.6459, 0.2192], ["Dy", 0.0436, 0.9258, 0.281], ["Al", 0.7911, 0.7272, 0.3363], ["Dy", 0.8321, 0.1912, 0.4955], ["O", 0.1992, 0.2415, 0.3834], ["O", 0.3849, 0.4504, 0.2803], ["O", 0.2877, 0.409, 0.8165], ["O", 0.2861, 0.1497, 0.8946], ["O", 0.4771, 0.9997, 0.994], ["O", 0.4256, 0.5712, 0.0728], ["O", 0.5947, 0.5364, 0.2575], ["O", 0.0955, 0.2921, 0.9134], ["O", 0.5923, 0.9877, 0.2213], ["O", 0.723, 0.7507, 0.9514], ["O", 0.7556, 0.3738, 0.1715], ["O", 0.1009, 0.5036, 0.344], ["O", 0.2622, 0.9189, 0.6173], ["O", 0.5735, 0.457, 0.477], ["Dy", 0.8871, 0.6646, 0.9054], ["O", 0.7361, 0.7462, 0.4824], ["O", 0.236, 0.7279, 0.0379], ["Dy", 0.0514, 0.6617, 0.4384], ["Dy", 0.5091, 0.4094, 0.1191], ["O", 0.5112, 0.793, 0.7268], ["O", 0.6434, 0.4903, 0.0012], ["Dy", 0.3449, 0.887, 0.0549], ["O", 0.0855, 0.5498, 0.8588], ["O", 0.0913, 0.1198, 0.2034], ["O", 0.7977, 0.2723, 0.9421], ["O", 0.9336, 0.3949, 0.7658], ["O", 0.9346, 0.0832, 0.9391], ["O", 0.8109, 0.6016, 0.7288], ["O", 0.9818, 0.7031, 0.0847], ["Al", 0.2958, 0.2589, 0.5152], ["Dy", 0.2744, 0.5488, 0.9554], ["O", 0.4805, 0.773, 0.9569], ["O", 0.3583, 0.0986, 0.2454], ["Dy", 0.2034, 0.5264, 0.6803], ["O", 0.479, 0.9026, 0.4068], ["Al", 0.5773, 0.0636, 0.0866], ["O", 0.0025, 0.2186, 0.5909], ["Al", 0.8871, 0.4901, 0.6548], ["Al", 0.975, 0.229, 0.2178], ["Dy", 0.9114, 0.9472, 0.7984], ["Al", 0.7168, 0.24, 0.2192], ["O", 0.8635, 0.5925, 0.3169], ["O", 0.4451, 0.244, 0.47], ["O", 0.0222, 0.8038, 0.8782], ["O", 0.8432, 0.158, 0.1644], ["Al", 0.0159, 0.4261, 0.8934], ["O", 0.6752, 0.7641, 0.2398], ["O", 0.7045, 0.0362, 0.9904], ["Dy", 0.9939, 0.5333, 0.1711], ["Dy", 0.7497, 0.4528, 0.3583], ["O", 0.1225, 0.9233, 0.0816]]}, "run_times": ["r²SCAN and HSE06 on the channel in our DFT code, 2 runs (3 to 12 atoms): 22 to 28 s each on 16 vCPUs (AMD EPYC, Intel Xeon).", "melt, quench and vibrations of the glass with PET-MAD, 6 runs (105 atoms): 849 to 992 s each on 4 vCPUs (Intel Xeon).", "r²SCAN relaxation of the glass in our DFT code, 6 runs (105 atoms): 105 to 225 s each on 16 vCPUs (AMD EPYC).", "levels of the glass in our DFT code, once with HSE06 and twice with dielectric-dependent PBE0, 6 runs (105 atoms): 198 to 584 s each on 16 vCPUs (AMD EPYC, Intel Xeon).", "melt and quench of the film with PET-MAD, 16 runs (132 atoms): 910 to 2,129 s each on 4 vCPUs (AMD EPYC, Intel Xeon).", "relaxation of the sheet on the film with PET-MAD and D3, 16 runs (168 atoms): 279 to 630 s each on 4 vCPUs (AMD EPYC, Intel Xeon).", "r²SCAN+rVV10 relaxation of the stack in our DFT code, 16 runs (168 atoms): 64 to 217 s each on 16 vCPUs (AMD EPYC, Intel Xeon)."]}